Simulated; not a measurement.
{"what": "Modifying a surface, as before an etch: OH replaced by Cl, on amorphous HfO₂ with 6.7 OH per nm²", "coverage": "1 exchange in the cell, which is 0.8 per nm²", "series": "The coverage changes, through 1, 2, 4, 6 and 8 in the cell.", "method": "Plane-wave PAW DFT in our DFT code, with a smooth cutoff centred on 570 eV, a Γ-centred 2×2 mesh, a dipole correction, and Gaussian smearing of 0.02 eV, extrapolated to zero. Slabs and gases were relaxed in r²SCAN+rVV10. RPBE, rev-vdW-DF2 and HSE06 are single points on the r²SCAN+rVV10 structures and lattice, and of those only rev-vdW-DF2 has dispersion. The cell keeps the untreated lattice, so a modified layer can be strained. Energies have no zero-point, thermal or spin–orbit terms, and none is a barrier. Each slab's energy had a search for lower electronic states, spin-polarised ones included (a lighter one in HSE06). Each gas is the lowest of a few shapes, in each functional's own lowest spin, which needn't be the measured ground state.", "starting_surface": "Hf₂₈H₁₄O₆₃, over 119.5 Å². The slab was cut from a glass that the learned potential PET-MAD-S 1.6 quenched from the melt, and that r²SCAN+rVV10 relaxed to zero stress. Its lower part is held, and carries three split water molecules. That potential placed the water, and annealed the slab, and r²SCAN+rVV10 then chose among several forms. This is one patch of 1.2 nm² of one glass, whose sites differ from each other and from other patches'.", "search": "Basin hopping with short anneals, on the learned potentials PET-MAD-XS and PET-MAD-S (1.6), which have no spin, tried 4,725 structures, with the added atoms on the surface, in its bonds and beneath it. The lowest structures with other added elements were also tried here, first on a learned potential. The surface's own atoms could move, but none was added or lost beyond the exchange, which fixes only the net composition. A structure didn't count if a molecule had come off (but for a hydride that hydrogen bonds hold), if two like added atoms had bonded, if one lay among the held atoms, or if it stood over 6 Å above the starting top. DFT calculated 16 of them and relaxed 14, with PET-MAD-S choosing the optimiser's steps. The lowest in this cell needn't be the real surface's form, nor one that it can reach.", "known_errors": "This surface's values haven't been checked against measurements. On elemental metals, r²SCAN+rVV10 overbound 14 measured adatoms by a mean 12% of their bonds (0.41 eV), and RPBE erred by 5%. Against nine measured enthalpies of reactions among main-group gases, the bare electronic energies were off by a mean 2% (0.16 eV) in r²SCAN+rVV10, 8% in RPBE, 5% in rev-vdW-DF2 and 2% in HSE06. Against four of tungsten's fluorides, which also lack spin–orbit coupling, r²SCAN+rVV10 overbound by a mean 7% (0.9 eV). Removal energies haven't been checked against measurements, and aren't etch rates. They can jump by several eV between coverages, with how well the hole heals. Of about 1,600 whose remaining atoms another calculation also reached, a fifth were over 10% lower with the rest in its lowest known form. RPBE's removal energies can be far below the others'. In one test each on Si, TiN and HfO₂, relaxing the slabs in RPBE at its own volume raised them by 1, 5 and 19% (up to 0.65 eV), which closed under a fifth of that difference. A second search, twice as hard and from another seed, ended over 0.05 eV a cell above or below the first in 3 of 78 plain overlayers, and in 33 of 76 rebuilt layers. Those 33 differed by a median 3% of the mean reaction energy (0.04 eV), and four by over 10%. On the same structures and one k-point, VASP differed from our DFT code by a mean 0.7% in both 173 reaction energies (0.01 eV) and 100 removal energies (0.03 eV).", "lowest_structure_in_r²SCAN+rVV10": "The added atoms lie on the surface, and break none of its back bonds.", "reaction_energies_eV (negative is downhill)": [{"reaction": "OH(surface) + HCl(g) → Cl(surface) + H₂O(g)", "mean_from_the_starting_surface": {"r²SCAN+rVV10": -0.69, "RPBE": -0.64, "rev-vdW-DF2": -0.64, "HSE06": -0.72}, "methods_on_its_sign": "they agree"}, {"reaction": "OH(surface) + 1/2 Cl₂(g) → Cl(surface) + 1/2 O₂(g) + 1/2 H₂(g)", "mean_from_the_starting_surface": {"r²SCAN+rVV10": 0.83, "RPBE": 0.81, "rev-vdW-DF2": 0.92, "HSE06": 0.92}, "methods_on_its_sign": "they agree"}], "the_modified_layer": {"about": "All in r²SCAN+rVV10, as means over each group. For the surface's own atoms, two numbers are the values before and after the modification. Bonds are judged by distance. A back bond joins two of the starting surface's atoms, other than H and terminal groups, and counts as broken once it's 25% longer or another atom has gone into it. ICOHP (more negative for a stronger covalent bond, and not a bond energy) and the bond order ICOBI come from our DFT code's own, still provisional projection, and compare only between bonds of the same elements. Bader's charges are left out where their basins are in doubt. Löwdin's depend on the projection, and show only trends.", "added_atoms": [{"atoms": "1 Cl, bonded to 1 Hf", "height_over_those_Å": 2.18, "Bader_charge_e": -0.73, "Löwdin_charge_e": -0.46, "Cl–Hf": {"length_Å": 2.503, "ICOHP_eV": -4.3, "ICOBI": 0.67}}], "lowest_and_highest_added_atom_over_the_starting_top_Å": [-0.05, -0.05], "mean_distance_to_the_nearest_like_added_atom_Å": {"Cl": 10.82}, "the_surface's_atoms": [{"atoms": "1 Hf, bonded to 1 Cl of the added atoms", "rise_Å": -0.04, "Bader_charge_e": [2.74, 2.7], "change_of_Löwdin_charge_e": -0.06, "back_bonds_an_atom": {"before": 6.0, "kept": 6.0}, "kept_back_bonds": {"to": "O", "length_Å": [2.186, 2.162], "ICOHP_eV": [-4.06, -4.23], "ICOBI": [0.494, 0.524]}}], "broken_back_bonds_in_the_cell": 0}, "levels_eV": {"about": "The edges are the highest filled and lowest empty levels on the mesh, from the vacuum over the top face. The whole slab's are often states of its untreated back, so the upper half's take only levels with a third or more of their weight above about the starting slab's middle, and can jump by 1 eV or more as a level crosses that share. They are a thin slab's, which may be surface states, and aren't the bulk's ionisation energy or electron affinity.", "edges": {"r²SCAN+rVV10": {"before": {"whole_slab": [-5.67, -1.39], "upper_half": [-5.67, -1.39]}, "after": {"whole_slab": [-6.3, -2.01], "upper_half": [-6.3, -1.84]}}, "HSE06": {"before": {"whole_slab": [-6.37, -1.06], "upper_half": [-6.37, -1.06]}, "after": {"whole_slab": [-7.0, -1.6], "upper_half": [-7.0, -1.6]}}}, "rise_of_the_vacuum_level_over_the_held_atoms'_potential": {"r²SCAN+rVV10": 0.63, "RPBE": 0.62, "rev-vdW-DF2": 0.61, "HSE06": 0.63}}, "other_structures": {"others_that_r²SCAN+rVV10_relaxed_to_within_0.01_to_0.2_eV_a_cell": 2, "some_with_other_sites_or_bonds (which needn't be the next lowest)": [{"r²SCAN+rVV10_energy_above_this_one_eV_a_cell": 0.27, "added_atoms": "1 Cl bonded to 2 Hf. Broken bonds of the surface's own: 2. New ones: 2."}]}, "structure": {"about": "Relaxed in r²SCAN+rVV10, in Cartesian Å, and without its 76 deepest atoms.", "cell": [[11.045, 0.0, 0.0], [-0.301, 10.819, 0.0], [0.0, 0.0, 32.0]], "added": ["Cl 5.08 5.46 14.95"], "others": ["H 5.51 2.93 14.43", "H 3.14 6.89 13.98", "H 1.67 4.15 13.65", "H 6.20 7.23 13.63", "O 5.06 2.79 13.59", "H 2.54 10.68 13.47", "O 2.34 3.59 13.24", "O 3.00 6.44 13.15", "H 6.17 9.75 12.99", "O 6.67 7.71 12.94", "Hf 4.18 4.63 12.76", "O 3.12 10.66 12.70", "O 6.25 10.68 12.70", "Hf 4.94 1.30 12.11", "O 1.00 8.61 11.86", "O 5.87 5.33 11.86", "O 0.75 5.05 11.81", "O 9.46 6.84 11.61", "O 9.63 10.52 11.39", "Hf 7.42 6.70 11.38", "Hf 1.93 6.80 11.37", "O 3.90 2.86 11.33", "Hf 1.85 3.32 11.16", "Hf 7.92 0.13 11.14", "O 6.56 1.86 11.09", "O 1.58 1.22 11.06", "O 3.21 5.18 11.01"]}, "run_times": ["r²SCAN+rVV10 relaxation of the starting surface in our DFT code, with other functionals' single points (105 atoms): 673 s on 16 vCPUs (AMD EPYC).", "r²SCAN+rVV10 relaxations of a gas in our DFT code, with other functionals' single points, 5 runs (2 to 3 atoms): 29 to 800 s each on 8 vCPUs (AMD EPYC).", "relaxations with the treatment undone, on the learned potential PET-MAD-S (1.6): 423 s on 16 vCPUs (AMD EPYC).", "HSE06 single points in our DFT code, from r²SCAN+rVV10's states (105 atoms): 58 s on one H200.", "basin hopping on the learned potentials PET-MAD-XS and PET-MAD-S (1.6), 2 runs (104 atoms): 1,552 to 1,960 s each on 16 vCPUs (AMD EPYC).", "r²SCAN+rVV10 relaxations of a coverage's candidates in our DFT code, with other functionals' single points (104 atoms): 4,408 s on 16 vCPUs (Intel Xeon).", "relaxations with a learned potential, and not DFT (104 atoms): 2 s on one shared H100.", "a look for atoms to remove, on the learned potential PET-MAD-S (1.6): 1 s on 16 vCPUs (AMD EPYC).", "HSE06 single points in our DFT code, from r²SCAN+rVV10's states (104 atoms): 60 s on one H100."]}